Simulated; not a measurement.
{"formula": "Mg2Co5NiB2", "space_group": "P4/mbm", "property": "electric field gradients and quadrupole couplings", "method": {"name": "r²SCAN", "program": "our DFT code", "known_error": "In our tests on 74 crystals, none a known magnet or with a U, 83 quadrupole couplings lay typically 10% from the measured ones, but small ones can be far off, and in four salts with nearly degenerate d orbitals Fe's Mössbauer splittings were mostly 1.6 to 3 times too large."}, "notes": ["The gradients are for atoms at rest. Vzz is the tensor's principal value of largest size. A coupling is the size of eQVzz/h, for the isotope's tabulated quadrupole moment Q (Stone, IAEA, INDC(NDS)-0833, 2021). A site's number counts its element's sites in the structure's order.", "The gradient at Ni is less sure than the known error says. In our repeats of gradients over 0.3 × 10²¹ V/m² that passed our other checks, our DFT code's and VASP's sizes differed by over a quarter at 17 of 48 sites of Ni and 12 of 44 of Ir, against 4% of all others.", "At Mg, Co1, Co2 and Ni, a coarser mesh of k-points may change the gradient by up to a quarter, or by 0.04 × 10²¹ V/m² where it is small.", "The gradients are those of the magnetic state, whose order, uneven filling of the orbitals or slight distortion can give a site a gradient or an asymmetry that the structure's symmetry forbids. Where it makes a site's atoms differ, the largest is given. An NQR line leaves out the hyperfine field of that order, which would split it.", "The remaining notes are on the crystal's structure and ground state.", "r²SCAN puts the magnetic metals Cr, Fe and Co too low in energy beside many of their compounds, so one that has been made can seem unstable, most of all where that element is among its competing phases.", "r²SCAN can give a metal moments that are too large, or that the real one lacks, and can choose the wrong order."], "structure": {"cell": {"a": 8.61, "c": 2.843}, "sites": [["Mg", "4g", 0.1759, 0.6759, 0], ["Co", "2c", 0, 0.5, 0.5], ["Co", "8j", 0.069, 0.2173, 0.5], ["Ni", "2a", 0, 0, 0], ["B", "4g", 0.3766, 0.8766, 0]], "relaxed_in": "r²SCAN", "starting_structure": "a calculated one from the Alexandria database"}, "values": {"sites": {"Mg": {"Vzz_1e21_V_per_m2": 0.56, "asymmetry": 0.76, "isotope": "25Mg", "quadrupole_coupling_size_MHz": 2.69, "highest_NQR_line_MHz": 0.742}, "Co1": {"Vzz_1e21_V_per_m2": 4.11, "asymmetry": 0.17, "isotope": "59Co", "quadrupole_coupling_size_MHz": 41.7, "highest_NQR_line_MHz": 8.91}, "Co2": {"Vzz_1e21_V_per_m2": -3.12, "asymmetry": 0.69, "isotope": "59Co", "quadrupole_coupling_size_MHz": 31.7, "highest_NQR_line_MHz": 6.45}, "Ni": {"Vzz_1e21_V_per_m2": -3.48, "asymmetry": 0.0, "isotope": "61Ni", "quadrupole_coupling_size_MHz": 13.6, "highest_NQR_line_MHz": 6.81}, "B": {"Vzz_1e21_V_per_m2": 0.35, "asymmetry": 0.79, "Vzz_axis": "at right angles to c", "isotope": "11B", "quadrupole_coupling_size_MHz": 0.34, "highest_NQR_line_MHz": 0.187}}}, "ground_state": {"method": "r²SCAN", "program": "our DFT code", "energy_above_hull_meV_per_atom": 126, "magnetic_order": "ferrimagnetic"}, "notes_on_the_results": {"notes": ["By Löwdin's projections, B's p orbital along the axis of Vzz holds 1.00 electrons, and the two across it 1.01 each on average. These counts move charge from anions to cations, so they compare only between sites with like neighbours, and to about 0.03 electron. In our tests an imbalance of under 0.2 electron followed the gradient poorly."]}, "run_times": {"this_property": ["Our DFT code, r²SCAN single point with electric field gradients (20 atoms, 936 k-points, spin-polarised): 8.8 min on 32 vCPUs (Intel Xeon).", "Our DFT code, r²SCAN single point with electric field gradients (20 atoms, 384 k-points, spin-polarised): 8.9 min on 16 vCPUs (Intel Xeon).", "Our DFT code, r²SCAN single point (20 atoms, 384 k-points, spin-polarised): 4.1 min on 16 vCPUs (AMD EPYC).", "Together these used 8.2 vCPU-hours."]}}